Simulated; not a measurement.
{"formula": "TbVO4", "space_group": "I4_1/amd", "property": "the elastic constants, and the bulk, shear and Young's moduli, in a hybrid", "method": {"name": "small strains in a hybrid, starting from the crystal as relaxed in r²SCANh", "program": "dft", "run_in": "r²SCANh", "as_run": ["The DFT code strained the relaxed crystal in r²SCANh. Its stresses are corrected for a coarse k-mesh by runs of r²SCAN."], "in_general": "The crystal is strained slightly along each independent direction, in the hybrid that relaxed it and its own magnetic order. Each cell's atoms are relaxed on a coarse k-mesh, and r²SCAN's change of stress on a fine one corrects for that, except in a magnetic or correlated insulator, or where a strain nearly closes r²SCAN's gap. The moduli are Hill's means at 0 K. The DFT code relaxes the crystal and each strained cell's atoms, and gives the stresses. Our own scripts combine them and fit the constants.", "caveats": ["Our PAW files hold the 4f electrons of Tb in the core, as those of a trivalent ion, so its 4f moments and levels are left out unless a method treats that shell by name."]}, "notes": ["The DFT code strained the relaxed crystal in r²SCANh. Its stresses are corrected for a coarse k-mesh by runs of r²SCAN."], "caution": "Some of these results are doubtful; see the notes after them.", "structure": {"origin_choice": 2, "cell": {"a": 7.14, "c": 6.278}, "sites": [["Tb", "4a", 0, 0.75, 0.125], ["V", "4b", 0, 0.25, 0.375], ["O", "16h", 0, 0.0671, 0.202]], "relaxed_in": "r²SCANh", "starting_structure": "a measured one from the Crystallography Open Database"}, "values": {"bulk_modulus_in_GPa": 146, "shear_modulus_in_GPa": 54, "Young's_modulus_in_GPa": 145}, "notes_on_the_results": {"notes": ["Elastic constants in GPa (atoms relaxed under strains of about 1%, x along a and y in the plane of a and b): C₁₁ = 266, C₁₂ = 49.2, C₁₃ = 91.0, C₃₃ = 338, C₄₄ = 50.4, C₆₆ = 16.9.", "A polycrystal, by Hill's mean: bulk modulus 146 GPa, shear modulus 54.2 GPa, Young's modulus 145 GPa, Poisson's ratio 0.33. The crystal is so anisotropic that the mean is only a rough guide, since Reuss's and Voigt's bounds put the shear modulus between 42.4 and 66.0 GPa.", "Held at r²SCANh's lattice and not its own, and with its atoms relaxed, r²SCAN gives a bulk modulus of 148 GPa and a shear modulus of 53.1 GPa."]}, "run_times": {"this_calculation": ["r²SCAN relaxation in a fixed cell for the elastic constants, 2 runs (12 atoms, 5×5×5 k-mesh, 4 steps): 23 to 27 s each on 4 vCPUs (Intel Xeon).", "r²SCAN relaxation in a fixed cell for the elastic constants, 3 runs (12 atoms, 5×5×5 k-mesh): from 7 s (4 steps) to 16 s (5 steps) on 16 vCPUs, summing to 35 s.", "r²SCANh relaxation in a fixed cell for the elastic constants, 4 runs (12 atoms, 3×3×3 k-mesh): from 45 s (2 steps) to 2.4 min (3 steps) on 16 vCPUs, summing to 5.2 min.", "r²SCAN single point for the elastic constants, 8 runs (12 atoms): from 8 s (3×3×3 k-mesh) to 17 s (5×5×5 k-mesh) on 4 vCPUs, summing to 95 s.", "Together these used 1.7 vCPU-hours."]}}